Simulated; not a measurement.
{"formula": "SrMg14FeO16", "space_group": "Pmmm", "property": "magnetic ground state among collinear orders", "method": {"name": "r²SCAN+U (U = 2.5 eV on Fe)", "program": "dft", "known_error": "On oxides and halides with a U in our tests, it told rightly whether a magnet has a net moment or is an antiferromagnet in 158 of 184, missed measured ordered moments by 0.3 μB on average, and gave an order to 10 of 11 that really have none. Its competing phases and elements may have used any of our builds. Put on one zero, their energies agreed within 0.13 meV per atom in nine of ten, but about one magnetic run in fifty ended in another state."}, "notes": ["The moments are spins alone, and a site's is that within a sphere whose radius is about 0.4 of its atom's shortest bond.", "A label such as O5 counts that element's sites, in the structure's order.", "In our tests on oxides, the gap in r²SCAN with a U missed measured ones by 0.5 eV on average, and was about as often too wide as too narrow."], "caution": "Some of these results are doubtful; see the notes after them.", "structure": {"cell": {"a": 4.359, "b": 8.539, "c": 8.596}, "sites": [["Sr", "1a", 0, 0, 0], ["Mg", "1c", 0, 0, 0.5], ["Mg", "1g", 0, 0.5, 0.5], ["Mg", "2o", 0.5, 0.2597, 0], ["Mg", "2p", 0.5, 0.2519, 0.5], ["Mg", "2s", 0.5, 0, 0.26], ["Mg", "2t", 0.5, 0.5, 0.2507], ["Mg", "4u", 0, 0.2559, 0.2578], ["Fe", "1e", 0, 0.5, 0], ["O", "1b", 0.5, 0, 0], ["O", "1d", 0.5, 0, 0.5], ["O", "1f", 0.5, 0.5, 0], ["O", "1h", 0.5, 0.5, 0.5], ["O", "2m", 0, 0.2704, 0], ["O", "2n", 0, 0.2528, 0.5], ["O", "2q", 0, 0, 0.2717], ["O", "2r", 0, 0.5, 0.2621], ["O", "4v", 0.5, 0.2501, 0.2496]], "relaxed_in": "r²SCAN+U (U = 2.5 eV on Fe)", "starting_structure": "a calculated one from the Materials Project"}, "values": {"magnetic_order": "antiferromagnetic", "kind_of_order_is_decided_in_this_method": true, "net_moment_μB_per_formula_unit": 0.0, "site_moments_μB": {"Fe": [3.31, -3.31], "O5": [0.05, -0.05], "O8": [0.03, -0.03]}, "list_of_orders": [{"order": "the ground state's order (spins opposed in all of the Fe–Fe pairs at 4.36 Å, all at 8.54 Å and all at 8.60 Å)", "energy_meV_per_magnetic_atom": -34}, {"order": "spins opposed in all of the Fe–Fe pairs at 4.36 Å, all at 8.54 Å and none at 8.60 Å", "energy_meV_per_magnetic_atom": -34}, {"order": "spins opposed in all of the Fe–Fe pairs at 4.36 Å, none at 8.54 Å and none at 8.60 Å", "energy_meV_per_magnetic_atom": -33}, {"order": "spins opposed in all of the Fe–Fe pairs at 4.36 Å, none at 8.54 Å and all at 8.60 Å", "energy_meV_per_magnetic_atom": -33}, {"order": "parallel spins", "energy_meV_per_magnetic_atom": 0}]}, "ground_state": {"method": "r²SCAN+U", "program": "dft", "energy_above_hull_meV_per_atom": 110}, "notes_on_the_results": {"notes": ["By their coarse meshes of k-points, the list's energies can be several meV off.", "The lowest calculated mixture of competing phases rests on the fitted energy of Fe, with which that metal's compounds are usually off by 0.1 eV for each of its atoms, and seldom by over 0.3. Alloys and other metal-rich compounds of Fe are left out in r²SCAN+U, and one of them might lower the mixture.", "Spins are opposed in all of the Fe–Fe pairs at 4.36 Å. The spins form alternating (111) layers, 3.5 Å apart. The pairs that O bridges at over 140° are Fe–O–Fe at 4.36 Å (180°), all opposed.", "This is the lowest state found from nine collinear starts. The list's distances and energies, per Fe, are from rougher runs with fewer k-points, on the structure relaxed from parallel spins. With the full k-points, and relaxed only where that promised a gain, this state lies 34 meV per Fe below parallel spins. Relaxing this order promised next to no gain, so its structure is the one to which the parallel start relaxed. The list leaves out further states, from −0.5 up.", "The electrons with a U may settle in several states, and this is the lowest that a search found in this cell."]}}